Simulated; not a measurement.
{"formula": "Gd2Zn6Ge3", "space_group": "P-62m", "property": "altermagnetism and spin splitting", "method": {"name": "r²SCAN", "program": "dft", "known_error": "Its classing of a given order agreed with a second analysis for all 137 antiferromagnets in our tests, so it is as sure as the calculated order and structure."}, "notes": ["In the calculated order, spins are opposed in all of the Gd–Gd pairs at 4.01 Å and in none at 4.36 Å. The real crystal's pattern can be another.", "The remaining notes are on the crystal's structure and ground state.", "r²SCAN can choose the wrong magnetic order in a metal."], "caution": "Some of these results are doubtful; see the notes after them.", "values": {"is_altermagnet": false, "largest_spin_moment_within_a_sphere_μB": 7.11, "best_other_order_less_best_altermagnet_meV_per_magnetic_atom": -3.3}, "structure": {"cell": {"a": 7.545, "c": 4.013}, "sites": [["Gd", "2c", "1/3", "2/3", 0], ["Zn", "3f", 0.1898, 0, 0], ["Zn", "3g", 0.7134, 0, 0.5], ["Ge", "3g", 0.3853, 0, 0.5]], "relaxed_in": "r²SCAN", "starting_structure": "a measured one from the Crystallography Open Database"}, "ground_state": {"method": "r²SCAN", "program": "dft", "energy_above_hull_meV_per_atom": 0, "magnetic_order": "antiferromagnetic"}, "notes_on_the_results": {"notes": ["It isn't an altermagnet, since a translation takes one spin's atoms to the other's, which makes the two spins' bands the same at every k-point. Of the orders that were searched, the best altermagnet lies within 4 meV per Gd of it, which is too close to rank. That compares the best order of each sort on the structure and k-points of the search's rougher runs, and so leaves out what each gains by relaxing."]}}